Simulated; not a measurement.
{"formula": "Pd2AuTe4", "space_group": "C2/m", "property": "Mössbauer parameters", "of": {"nucleus": "197Au"}, "method": {"name": "r²SCAN+rVV10", "program": "dft", "known_error": "Those of linear gold(I) were 11 to 38% too small, and those of square-planar gold(III) up to 1.9 mm/s off, most of all where the measured one is near zero."}, "notes": ["Spin–orbit coupling is left out, which can move the gradients at and beside Au and Te. In our tests it moved some heavy elements' by next to nothing, and Bi's in Bi₂Se₃ by over half."], "values": {"sites": {"Au": {"isomer_shift_mm_per_s": null, "quadrupole_splitting_mm_per_s": 0.7, "Vzz_1e21_V_per_m2": 6.1, "asymmetry": 0.75, "Vzz_axis": "along b"}}}, "structure": {"cell": {"a": 13.281, "b": 4.237, "c": 7.093, "beta": 121.33}, "sites": [["Pd", "4i", 0.2549, 0, 0.2401], ["Au", "2a", 0, 0, 0], ["Te", "4i", 0.1223, 0, 0.7753], ["Te", "4i", 0.3614, 0, 0.6909]], "relaxed_in": "r²SCAN+rVV10", "starting_structure": "a calculated one from the Alexandria database"}, "ground_state": {"method": "r²SCAN+rVV10", "program": "dft", "energy_above_hull_meV_per_atom": 102, "magnetic_order": "none"}, "notes_on_the_results": {"notes": ["The parameters are for atoms at rest. Velocities are for the γ ray of 77.3 keV. The splitting has the sign of eQVzz, for the ground level's tabulated quadrupole moment Q of +547 mb (Stone, IAEA, INDC(NDS)-0833, 2021).", "At Au the isomer shift comes out as +0.36 mm/s.", "By Löwdin's projections in the DFT code, Au's d orbitals hold 9.66 electrons, and dxy + dx²−y² − (dxz + dyz)/2 − dz² is −0.02, with z along the axis of Vzz. These counts move charge from anions to cations, so they compare only between sites with like neighbours, and to about 0.03 electron. A positive imbalance makes Vzz more positive, but uneven p orbitals, which aren't counted, often outweigh it.", "The isomer shift is against a source in Pt, from the density at the nucleus by a straight line that is fitted to the measured shifts of 12 sites. It misses those by nearly a fifth of their range, so the shift isn't given as a value."]}, "run_times": {"this_property": ["r²SCAN+rVV10 single point with electric field gradients (7 atoms, 2,400 k-points): 85 s on 16 vCPUs (Intel Xeon).", "r²SCAN+rVV10 single point with electric field gradients on a coarser k-mesh as a check (7 atoms, 1,215 k-points): 84 s on 4 vCPUs (Intel Xeon).", "r²SCAN+rVV10 single point (7 atoms, 560 k-points): 59 s on 16 vCPUs (Intel Xeon).", "Together these used 44 vCPU-minutes."]}}